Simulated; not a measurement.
{"formula": "Sr5Co2N4", "space_group": "P4/ncc", "property": "a calculation that gave no result", "of": {"calculation": "magnetocrystalline anisotropy", "settings": {"functional": "r2SCAN", "self-consistent": false}}, "method": {"name": "magnetocrystalline anisotropy, for the crystal as relaxed in r²SCAN", "program": "dft"}, "notes": ["The remaining notes are on the crystal's structure and ground state.", "r²SCAN can choose the wrong magnetic order, or give one to a crystal that really has none."], "caution": "The crystal's structure or ground state is in some doubt; see the notes after the results.", "structure": {"origin_choice": 2, "cell": {"a": 8.659, "c": 12.354}, "sites": [["Sr", "4c", 0.25, 0.25, 0.1542], ["Sr", "16g", 0.0765, 0.6324, 0.0987], ["Co", "8f", 0.0908, 0.9092, 0.25], ["N", "16g", 0.0479, 0.6415, 0.8873]], "relaxed_in": "r²SCAN", "starting_structure": "a measured one from the Crystallography Open Database"}, "ground_state": {"method": "r²SCAN", "program": "dft", "energy_above_hull_meV_per_atom": 0, "magnetic_order": "antiferromagnetic"}, "notes_on_the_results": {"notes": ["The anisotropy is not settled, since the spins' response to spin–orbit coupling comes out unstable. An unstable response may be the method's fault, or the calculated collinear order may be no minimum.", "The remaining notes are on the crystal's structure and ground state.", "Without a U, the gap in r²SCAN of a compound with moments on an open d shell can be several times too narrow."]}, "run_times": {"this_calculation": ["r²SCAN single point with force-theorem magnetic anisotropy, stopped by an error, 3 runs (44 atoms, 32 k-points, spin-polarised): 8.8 to 14 min each on 16 vCPUs (AMD EPYC), summing to 32 min."]}}